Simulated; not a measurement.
{"formula": "AgAlO2", "space_group": "R-3m", "property": "point defect", "of": {"defect": "interstitial Ag"}, "method": {"name": "HSE06 supercell at one k-point, with the atoms held where r²SCAN left them after a search in PBEsol, and corrected for its size", "program": "VASP 6.6.1, with our DFT code for the band gap and the permittivities, and pydefect 0.10.1 for the correction", "known_error": "This sort of defect wasn't checked systematically, but donors' levels deeper than 0.1 eV were 0.3 eV from measured ones on average, and anion vacancies' 0.5 eV."}, "notes": ["Charges from +3 to −1 were calculated, in a supercell of 72 atoms whose images lie 9.5 Å apart. There, at one mean-value k-point, away from Γ, VASP relaxed eight defect structures with PBEsol, and then, with r²SCAN, the best at each charge that the defect held. A relaxation stops, often at its first step in the second functional, once it is predicted to gain under 4 meV more in the first or 8 meV in the second, and that gain is counted. One that runs out of steps may have up to 50 meV left. The size correction (after Kumagai and Oba) uses a static permittivity of 8.1 to 11.0 by axis.", "Where Ag has a partly filled d or f shell, its levels are less sure, since its structures and spins are r²SCAN's, and a hybrid too can misplace such a shell.", "Only its likeliest places were calculated, so a lower one may have been missed. Only the nearest neighbours are listed, so longer bonds may be left out.", "The remaining notes are on the crystal's structure and ground state.", "r²SCAN puts Cu's and Ag's filled d levels too high, so such a compound's gap is typically 0.8 to 1.5 eV too narrow, and can close."], "caution": "Some of these results are doubtful; see the notes after them.", "values": {"host_band_gap_eV": 2.8, "stable_charges": null, "transition_levels": [{"charges": "+1/-1", "above_valence_band_eV": null, "below_conduction_band_eV": null}]}, "structure": {"cell": {"a": 2.88, "c": 18.39}, "sites": [["Ag", "3a", 0, 0, 0], ["Al", "3b", 0, 0, 0.5], ["O", "6c", 0, 0, 0.1148]], "relaxed_in": "r²SCAN", "starting_structure": "a calculated one from the Materials Cloud three-dimensional crystals database, as copied in the data set Massive Atomic Diversity"}, "ground_state": {"method": "r²SCAN", "program": "our DFT code", "energy_above_hull_meV_per_atom": 0, "magnetic_order": "none"}, "notes_on_the_results": {"notes": ["VASP then ran HSE06 on two of the defect's structures and on the perfect cell, with the atoms held. Those are the states that were stable in r²SCAN or might become so, and the hybrid hasn't tested any other charge. The valence-band top is the perfect cell's highest level, moved by r²SCAN's step from its k-point to the true top, and the gap of 2.8 eV is HSE06's by our DFT code.", "As the Fermi level rises through the gap, the defect's charge seems to go from +1 to −1. (+1/−1) isn't settled: at a charge of 0, the search for a trapped electron found only one that has at most a quarter of its orbital on any one atom, and whose depth this method can't give. Whatever that state's energy, the charges +1 and −1 cross 2.38 eV above the valence-band top and 0.42 eV below the conduction-band bottom, so the donor level is at least that deep. The charge of −1 may not be stable at all, since the state at a charge of 0 may lie lower.", "Counting from the valence-band top, the study from r²SCAN's energies, in the same gap, has (+1/−1) unsettled at 2.42 eV. Not all of that study's levels are settled.", "At a charge of +1, it has 3 O at 2.20 to 2.40 Å and 3 Ag at 2.43 to 2.49 Å, and 2 Ag atoms have moved 0.7 to 0.8 Å away from it. At a charge of −1, it has 3 O at 2.16 to 2.39 Å and 3 Ag at 2.46 to 2.49 Å, and one Ag atom has moved 0.9 Å away from it.", "HSE06 often makes so wide a gap too narrow, by a few tenths of an eV or, in the widest, by over 2 eV, so levels may lie further from one edge or both than is given, and one just inside the true gap may be missed."]}, "run_times": {"this_property": ["Our DFT code, r²SCAN single point (4 atoms, 256 k-points): 3 s on 4 vCPUs (AMD EPYC).", "Our DFT code, HSE06 single point with band energies (4 atoms, 256 k-points, bands at 2 k-points): 15 s on 16 vCPUs (AMD EPYC).", "Our DFT code, r²SCAN single point with band energies (4 atoms, 400 k-points, bands at 4 k-points): 5 s on 4 vCPUs (AMD EPYC).", "Our DFT code, r²SCAN DFPT Γ-point phonons, permittivity and Born charges with their ground state (4 atoms, 256 k-points, 256-point k-mesh for the density and further k-points of its own for the field's response): 12 s on 4 vCPUs (AMD EPYC).", "pydefect, finite-size charge corrections, 14 runs: 2 to 4 s each on 4 vCPUs, summing to 35 s.", "Its runs, timed or not, include those on the perfect crystal, and the semilocal search for the defect's structures."]}}